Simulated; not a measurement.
{"formula": "RbLiPuCl6", "space_group": "P-31c", "property": "relaxed structure and formation energy", "method": {"name": "r²SCAN+U (U = 1 eV on Pu)", "program": "dft", "known_error": "On 18 oxides and halides of Np and Pu in our tests, each left out of the fit of its elements' energies, it missed measured formation enthalpies by 0.04 eV per atom on average, but, partly against estimated enthalpies, it put some halides 0.05 to 0.27 too low."}, "notes": ["A learned potential took the relaxation's first steps, and DFT finished it. No distortion of lower symmetry was looked for, except any that an order of spins or orbitals brings, so the crystal may be unstable against one.", "The values with spin–orbit coupling rest on a further run, with no atom moved and the spins started along c. All the others leave it out.", "The hull is built from a list of measured and predicted phases of these elements, in the same method. Most of those were relaxed by a learned potential and then loosely by DFT, which in a few left the potential's cell as it was.", "The energies of the metals with a U, and of O₂, F₂ and Cl₂, each have a shift that is fitted to measured formation enthalpies.", "The density takes Pu's mass number as 244.", "The formation energy is relative to bcc Rb, bcc Li, Pu's fitted energy and Cl₂'s fitted energy.", "Our list of phases has no other structure of this formula, so none was compared.", "The moments on plutonium are the spins alone, without the orbital moment, which opposes the spin and is usually as large or larger. The real moments on plutonium, and their order, may be quite different, or they may vanish.", "Plutonium has no stable isotope, so this crystal is radioactive.", "The formation energy isn't corrected for spin–orbit coupling.", "In our tests on NpO₂ and PuO₂, the gap in r²SCAN+U was 0.9 to 1.4 eV too narrow (against the measured gaps in McCleskey et al., J. Appl. Phys. 113, 013515, 2013).", "r²SCAN+U can choose the wrong magnetic order, or give one to a crystal that really has none."], "caution": "Some of these results are doubtful; see the notes after them.", "values": {"formation_energy_eV_per_atom": -2.122, "energy_above_hull_meV_per_atom": 1, "band_gap_eV": 1.63, "gap_is_direct": false, "least_direct_gap_eV": 1.67, "density_g_per_cm3": 3.17, "volume_Å3_per_atom": 31.98, "magnetic_order": "ferromagnetic", "kind_of_order_is_decided_in_this_method": false, "net_moment_μB_per_formula_unit": 4.0, "band_gap_with_spin_orbit_eV": 1.56, "dimensions_of_bonding": 3, "is_polar": false, "nearest_neighbours_Å": {"Li–Cl": 2.59, "Pu–Cl": 2.61, "Rb–Cl": 3.3}, "neighbours": {"Rb": "6 Cl at 3.30 Å [RbCl₆ octahedron, angles 81 to 99°]", "Li": "6 Cl at 2.59 Å [LiCl₆ octahedron, angles 83 to 95°]", "Pu": "6 Cl at 2.61 Å [PuCl₆ octahedron, angles 83 to 95°]", "Cl": "1 Li at 2.59 Å, 1 Pu at 2.61 Å and 1 Rb at 3.30 Å"}, "shortest_distances_of_other_pairs_Å": {"Li–Pu": 3.9}, "lowest_mixture_of_other_formulas": [{"formula": "Li2PuCl6", "space_group": "P4_2/mnm", "share_of_atoms": 0.5, "formation_energy_eV_per_atom": -2.042, "structure_is_from": "Alexandria"}, {"formula": "Rb2PuCl6", "space_group": "P6_3mc", "share_of_atoms": 0.5, "formation_energy_eV_per_atom": -2.204, "structure_is_from": "the Materials Project"}], "energy_above_that_mixture_meV_per_atom": 1}, "structure": {"cell": {"a": 6.748, "c": 14.6}, "sites": [["Rb", "2b", 0, 0, 0], ["Li", "2c", "1/3", "2/3", 0.25], ["Pu", "2d", "2/3", "1/3", 0.25], ["Cl", "12i", -0.0023, 0.3655, 0.6494]], "relaxed_in": "r²SCAN+U (U = 1 eV on Pu)", "before_relaxation": {"source": "a calculated one from the Alexandria database", "space_group": "P-31c", "cell": {"a": 6.799, "c": 14.786}, "sites": [["Rb", "2b", 0, 0, 0], ["Li", "2c", "1/3", "2/3", 0.25], ["Pu", "2d", "2/3", "1/3", 0.25], ["Cl", "12i", 0.0021, 0.3695, 0.6498]]}}, "notes_on_the_results": {"notes": ["The lowest orders that were compared lie within 1 meV per magnetic atom of each other, so in this method the crystal would order only below about 10 K, if at all, unless other pairs of spins couple more strongly.", "Through its 6 Cl, Li shares edges with 3 Pu. Through its 6 Cl, Pu shares edges with 3 Li. That count leaves out Rb.", "The magnetic order is undecided, since the lowest states are too close to rank with confidence.", "An order of the f orbitals strains the crystal by up to 1.3% and shifts atoms by up to 0.06 Å, which is averaged out in the structure that is given.", "Occupations of the f shells' natural orbitals, out of 1 for each spin, with U = 1 eV on Pu: Pu, majority 0.99 × 4, 0.19, 0.18, 0.08 and minority 0.12, 0.11, 0.09, 0.04 × 2, 0.03, 0.00. These 5f orbitals are found without spin–orbit coupling, which would mix them, so the real states are combinations of them.", "The electrons with a U may settle in several states, and this is the lowest that a search found in this cell. The orbitals with a U have less symmetry than the starting structure, and the atoms were free to follow. An order of f orbitals can distort a crystal far more here than it really does.", "The band gap is indirect, from Γ to M. Both edges of the gap belong to the majority spin. The least direct gap within one spin lies at Γ."]}, "run_times": {"relaxation_and_ground_state": ["The learned potential PET-OMat, first guess at the structure, which DFT may not use (18 atoms): 9 s on 4 vCPUs (AMD EPYC).", "r²SCAN+U single point, 10 runs (18 atoms, spin-polarised): from 42 s (12 k-points, light settings) to 2.9 min (16 k-points) on 4 vCPUs (Intel Xeon), summing to 14 min.", "r²SCAN+U single point, 7 runs (36 atoms, spin-polarised, light settings): from 14 s (8 k-points) to 94 s (12 k-points) on 16 vCPUs, summing to 5.9 min.", "r²SCAN+U search for the lowest filling of the orbitals, 3 runs (18 atoms, 9 k-points, spin-polarised, light settings): 49 s to 8.4 min each on 4 vCPUs (Intel Xeon), summing to 15 min.", "r²SCAN+U relaxation, 5 runs (18 atoms, spin-polarised): from 2.0 min (16 k-points, 7 steps) to 6.7 min (16 k-points, 15 steps) on 16 vCPUs (Intel Xeon), summing to 22 min.", "r²SCAN+U single point with band energies, 3 runs (18 atoms, spin-polarised): from 35 s (12 k-points, bands at 14 k-points) to 2.0 min (75 k-points, bands at 62 k-points) on 16 vCPUs (Intel Xeon), summing to 3.6 min.", "r²SCAN+U+SOC single point with band energies (18 atoms, 12 k-points, bands at 14 k-points): 3.0 min on 16 vCPUs (Intel Xeon).", "Together these used 11 vCPU-hours."]}}